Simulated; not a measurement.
{"formula": "TiO2", "space_group": "P4_2/mnm", "property": "band gap under pressure", "method": {"name": "r²SCAN, from cells of slightly less and more volume with the shape and atoms relaxed, at 0 K", "program": "dft", "known_error": "In our tests of r²SCAN on nine mostly stiff crystals without moments, the gap's dE/d ln V was on average 1.0 eV from the measured one and its dE/dP 7 meV per GPa, though a soft crystal's error per GPa can be many times that."}, "notes": ["The remaining notes are on the crystal's structure and ground state.", "A real form can lie above another if it is made at high pressure or temperature. DFT can also misrank two forms, as r²SCAN puts rutile above anatase, and hcp Co above bcc.", "The gap in r²SCAN is typically 20 to 30% too narrow, by our tests."], "caution": "Some of these results are doubtful; see the notes after them.", "values": {"gap_slope_with_pressure_meV_per_GPa": 4.3, "gap_slope_with_log_volume_eV": -0.99, "least_direct_gap_slope_with_log_volume_eV": -0.99, "hydrostatic_bulk_modulus_GPa": 230}, "measured": ["The measured bulk modulus is 213 GPa, a Voigt–Reuss–Hill average, from the elastic constants (quoted by Malica and Dal Corso, arXiv:2109.13551, 2021).", "Crystals usually soften as they warm, so a modulus that is measured at room temperature tends to lie below the true one at 0 K.", "Measured: bulk modulus 216 GPa (rutile, 298 K).", "Measured: bulk modulus 206 GPa (rutile).", "Measured: bulk modulus 217.1 GPa (rutile).", "Measured: pressure slope of the gap 11.7 meV/GPa (rutile, 298 K, direct forbidden edge).", "Measured: pressure slope of the gap 11.9 meV/GPa (rutile, 298 K, indirect edge, wavelength-modulated absorption)."], "structure": {"cell": {"a": 4.597, "c": 2.953}, "sites": [["Ti", "2a", 0, 0, 0], ["O", "4f", 0.3046, 0.3046, 0]], "relaxed_in": "r²SCAN", "starting_structure": "a measured one from the Crystallography Open Database"}, "ground_state": {"method": "r²SCAN", "program": "dft", "energy_above_hull_meV_per_atom": 14, "band_gap_eV": 2.22, "magnetic_order": "none"}, "notes_on_the_results": {"notes": ["With 2% less and more volume (steps of 0.02 in ln V), and the shape and atoms relaxed, the pressure changes by +4.84 and −4.37 GPa, which is a bulk modulus of 230 GPa. Each 1% of volume changes a by 0.41% and c by 0.18%.", "The r²SCAN gap changes by +22 meV when squeezed and by −18 meV when stretched, so dE/d ln V is −0.99 eV and dE/dP is 4.3 meV per GPa.", "The gap stays direct, so the least direct gap has nearly the same slope.", "A slope of under 1 eV in the volume is within the method's error, so even its sign is unsure.", "The remaining notes are on the crystal's structure and ground state.", "The crystal lies 14 meV per atom above another structure of this formula, a measured one (COD 7206075) in space group I4_1/amd."]}, "run_times": {"this_property": ["r²SCAN relaxation in a fixed cell, 5 runs (6 atoms, 576 k-points): from 7 s (2 steps) to 10 s (3 steps) on 4 vCPUs (AMD EPYC), summing to 42 s.", "r²SCAN single point with band energies, 3 runs (6 atoms, bands at 60 k-points): from 4 s (144 k-points) to 4 s (128 k-points) on 4 vCPUs (AMD EPYC), summing to 12 s.", "Together these used 3.6 vCPU-minutes."]}}